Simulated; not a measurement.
{"formula": "Fe12Ge3As2", "space_group": "R32", "property": "plasma frequency and Fermi velocity", "method": {"name": "r²SCAN", "program": "The DFT code and BoltzTraP2 26.3.1", "known_error": "In our tests on 28 metals, its plasma frequencies missed the measured ones by 13% in the median and were mostly too high, most of all in the magnets Fe and FeSn, at 1.7 and 2.6 times the measured."}, "notes": ["BoltzTraP2 interpolated the bands from 1914 irreducible k-points. The sums over the Fermi surface are at 300 K, without spin–orbit coupling. The plasma frequency is Drude's, unscreened. All electrons are taken to have one mean free path λ, which isn't calculated. Correlations that make electrons heavier are left out.", "These are the figures of the magnetic order that is given, and can change much with that order.", "The remaining notes are on the crystal's structure and ground state.", "r²SCAN puts the magnetic metals Cr, Fe and Co too low in energy beside many of their compounds, so one that has been made can seem unstable, most of all where that element is among its competing phases.", "r²SCAN can give a metal moments that are too large, or that the real one lacks, and can choose the wrong order."], "structure": {"cell": {"a": 7.003, "c": 15.608}, "sites": [["Fe", "3a", 0, 0, 0], ["Fe", "6c", 0, 0, 0.3816], ["Fe", "9e", 0.7614, 0, 0.5], ["Fe", "18f", 0.0204, 0.3227, 0.7471], ["Ge", "9d", 0.654, 0, 0], ["As", "6c", 0, 0, 0.1566]], "relaxed_in": "r²SCAN", "starting_structure": "a calculated one from the Alexandria database"}, "values": {"plasma_frequency_eV": 2.62, "rms_fermi_velocity_1e5_m_per_s": 2.36, "resistivity_times_mean_free_path_1e-16_ohm_m2": 22.2, "lowest_plasma_frequency_eV": 2.52, "highest_plasma_frequency_eV": 2.66, "resistivity_times_mean_free_path_along_best_axis_1e-16_ohm_m2": 21.8, "resistivity_times_mean_free_path_along_worst_axis_1e-16_ohm_m2": 22.5, "spin_polarisation_of_current_percent": 72}, "ground_state": {"method": "r²SCAN", "program": "dft", "energy_above_hull_meV_per_atom": 86, "magnetic_order": "ferromagnetic"}, "notes_on_the_results": {"notes": ["The plasma frequency is 2.66 eV in the ab plane and 2.52 along c, with a root mean square of 2.62.", "The resistivity times λ is 22.5 × 10⁻¹⁶ Ω m² in the ab plane and 21.8 along c, with a harmonic mean of 22.2.", "The mean plasma frequency is 2.43 eV for the majority spin and 0.98 eV for the minority spin, which add in squares. In these sums the two spins have 0.19 and 0.42 states per eV and atom, with root-mean-square velocities of 3.93 and 1.06 × 10⁵ m/s. With one relaxation time, the current's spin polarisation is 72%, in favour of the majority spin."]}, "run_times": {"this_property": ["r²SCAN single point with band energies, 21 runs (17 atoms, 500 k-points, spin-polarised): from 64 s (bands at 44 k-points) to 5.5 min (bands at 160 k-points) on 16 vCPUs (Intel Xeon), summing to 54 min.", "BoltzTraP2, band interpolation and Boltzmann transport, 5 runs (17 atoms): from 4 s (14 bands, 44 irreducible k-points) to 32 s (15 bands, 1,914 irreducible k-points) on 4 vCPUs (AMD EPYC), summing to 61 s.", "Together these used 14 vCPU-hours."]}}